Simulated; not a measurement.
{"formula": "Na3AlF6", "space_group": "P2_1/c", "property": "electric field gradients and quadrupole couplings", "method": {"name": "r²SCAN", "program": "dft", "known_error": "In our tests on 74 crystals, 83 quadrupole couplings of various elements lay typically 10% from the measured ones, and within 25% four times in five, though small ones can be far off."}, "notes": ["The gradients are for atoms at rest. Vzz is the tensor's principal value of largest size. A coupling is the size of eQVzz/h, for the isotope's tabulated quadrupole moment Q (Stone, IAEA, INDC(NDS)-0833, 2021). A site's number counts its element's sites in the structure's order.", "The remaining notes are on the crystal's structure and ground state.", "The gap of a halide in r²SCAN is typically 25 to 35% too narrow, by our tests."], "caution": "Some of these results are doubtful; see the notes after them.", "structure": {"cell": {"a": 5.354, "b": 5.586, "c": 9.36, "beta": 124.57}, "sites": [["Na", "2a", 0, 0, 0], ["Na", "4e", 0.2287, 0.0583, 0.7465], ["Al", "2d", 0.5, 0, 0.5], ["F", "4e", 0.1767, 0.1748, 0.4513], ["F", "4e", 0.2687, 0.7307, 0.4333], ["F", "4e", 0.3896, 0.0479, 0.2799]], "relaxed_in": "r²SCAN", "starting_structure": "a measured one from the Crystallography Open Database"}, "values": {"sites": {"Na1": {"Vzz_1e21_V_per_m2": -0.4, "asymmetry": 0.33, "isotope": "23Na", "quadrupole_coupling_size_MHz": 1.02, "highest_NQR_line_MHz": 0.517}, "Na2": {"Vzz_1e21_V_per_m2": -0.67, "asymmetry": 0.66, "isotope": "23Na", "quadrupole_coupling_size_MHz": 1.68, "highest_NQR_line_MHz": 0.899}, "Al": {"Vzz_1e21_V_per_m2": 0.161, "asymmetry": 0.93, "Vzz_axis": "at 81° to its shortest bond (to F)", "isotope": "27Al", "quadrupole_coupling_size_MHz": 0.57, "highest_NQR_line_MHz": 0.152}, "F1": {"Vzz_1e21_V_per_m2": 5.69, "asymmetry": 0.14}, "F2": {"Vzz_1e21_V_per_m2": 5.95, "asymmetry": 0.15}, "F3": {"Vzz_1e21_V_per_m2": 5.83, "asymmetry": 0.16}}}, "ground_state": {"method": "r²SCAN", "program": "dft", "energy_above_hull_meV_per_atom": 0, "magnetic_order": "none"}, "notes_on_the_results": {"notes": ["By Löwdin's projections, Al's p orbital along the axis of Vzz holds 0.38 electrons, and the two across it 0.38 each on average. These counts move charge from anions to cations, so they compare only between sites with like neighbours, and to about 0.03 electron. In our tests an imbalance of under 0.2 electron followed the gradient poorly.", "Where the asymmetry is near 1, Vzz's sign and axis say little.", "The remaining notes are on the crystal's structure and ground state.", "Only estimates put some other structures of this formula higher, so one may still be lower. They rest partly on a stored DFT result in the DFT code's r²SCAN, and partly on structures that a learned potential relaxed, and DFT didn't."]}, "run_times": {"this_property": ["r²SCAN single point with electric field gradients (20 atoms, 168 k-points): 6 s on 16 vCPUs (AMD EPYC).", "r²SCAN single point (20 atoms, 168 k-points): 10 s on 16 vCPUs (AMD EPYC).", "Together these used 4.3 vCPU-minutes."]}}